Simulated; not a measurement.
{"formula": "Yb2Sn2O7", "space_group": "Fd-3m", "property": "electric field gradients and quadrupole couplings", "method": {"name": "r²SCAN", "program": "dft", "known_error": "In our tests on 74 crystals, none a known magnet or with a U, 83 quadrupole couplings lay typically 10% from the measured ones, but small ones can be far off, and in four salts with nearly degenerate d orbitals Fe's Mössbauer splittings were mostly 1.6 to 3 times too large."}, "notes": ["The gradients are for atoms at rest. Vzz is the tensor's principal value of largest size. A coupling is the size of eQVzz/h, for the isotope's tabulated quadrupole moment Q (Stone, IAEA, INDC(NDS)-0833, 2021). A site's number counts its element's sites in the structure's order.", "Spin–orbit coupling is left out, which can move the gradients at and beside Yb and Sn. In our tests it moved some heavy elements' by next to nothing, and Bi's in Bi₂Se₃ by over half.", "The gradients are those of the magnetic state, whose order, uneven filling of the orbitals or slight distortion can give a site a gradient or an asymmetry that the structure's symmetry forbids. Where it makes a site's atoms differ, the largest is given. An NQR line leaves out the hyperfine field of that order, which would split it.", "The remaining notes are on the crystal's structure and ground state.", "r²SCAN binds trivalent Yb too weakly, by about 0.6 eV for each Yb atom beyond its usual error, and divalent YbCl₂ by 0.4, in our tests against measurement. It also puts Yb's filled 4f levels too high, which narrows the gap of a compound of divalent Yb or closes it.", "Beside the open 4f shell of trivalent Ce, Eu or Yb, the gap in r²SCAN usually opens at the 4f levels, and was 4 to 8 times too narrow in our tests on five oxides.", "With spin–orbit coupling a gap in r²SCAN is usually too narrow, so it needn't be nearer the real one than the gap without.", "r²SCAN can choose the wrong magnetic order, or give one to a crystal that really has none."], "caution": "The crystal's structure or ground state is in some doubt; see the notes after the results.", "values": {"sites": {"Yb": {"Vzz_1e21_V_per_m2": null}, "Sn": {"Vzz_1e21_V_per_m2": 10.8, "asymmetry": 0.0}, "O1": {"Vzz_1e21_V_per_m2": 0.0}, "O2": {"Vzz_1e21_V_per_m2": -5.24, "asymmetry": 0.03, "Vzz_axis": "along ⟨110⟩", "isotope": "17O", "quadrupole_coupling_size_MHz": 3.24, "highest_NQR_line_MHz": 0.973}}}, "structure": {"origin_choice": 2, "cell": {"a": 10.319}, "sites": [["Yb", "16c", 0, 0, 0], ["Sn", "16d", 0.5, 0.5, 0.5], ["O", "8a", 0.125, 0.125, 0.125], ["O", "48f", 0.4104, 0.125, 0.125]], "relaxed_in": "r²SCAN", "starting_structure": "a calculated one from the Materials Project"}, "ground_state": {"method": "r²SCAN", "program": "dft", "energy_above_hull_meV_per_atom": 0, "magnetic_order": "ferromagnetic", "kind_of_order_is_decided_in_this_method": false}, "notes_on_the_results": {"notes": ["In 10²¹ V/m², Vzz comes out as −15.0 (asymmetry 0.00) at Yb. That isn't given as a value, since the f shell may be partly filled, and this calculation can't be relied on for which of its orbitals are filled.", "By Löwdin's projections, O2's p orbital along the axis of Vzz holds 1.78 electrons, and the two across it 1.64 each on average. These counts move charge from anions to cations, so they compare only between sites with like neighbours, and to about 0.03 electron. In our tests an imbalance of under 0.2 electron followed the gradient poorly.", "The remaining notes are on the crystal's structure and ground state.", "The magnetic order is undecided, since the lowest states are too close to rank with confidence.", "The gap depends on the order: in r²SCAN and on the same k-points, another state, with opposed spins and no net moment, has a gap that is 0.10 eV wider."]}, "run_times": {"this_property": ["r²SCAN single point with electric field gradients (22 atoms, 6×6×6 k-mesh, spin-polarised): 29 s on 16 vCPUs (AMD EPYC).", "r²SCAN single point (22 atoms, 6×6×6 k-mesh, spin-polarised): 34 s on 16 vCPUs (AMD EPYC).", "Together these used 17 vCPU-minutes."]}}